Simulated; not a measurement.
{"formula": "YAu6Al", "space_group": "C2/m", "property": "Bader charges", "method": {"name": "r²SCAN, with Bader's analysis of the density", "program": "our DFT code", "known_error": "In our tests on over 100 crystals, our DFT code's and VASP's mean charges of an element differed by 0.01 e in the median, and by about 0.3 e at most, in perchlorates, where our DFT code's match a calculation with all the electrons."}, "notes": ["Sites are numbered by element in the order of the structure's list, and are given only where an element's atoms differ by 0.05 e or more.", "A Bader charge is not an oxidation state: in a salt it's usually smaller, and in an alloy it also counts how the atoms share the space.", "Our own script averages the atoms' charges, and gives any maximum of the density on a bond between two like atoms of a non-metal or metalloid to those atoms.", "Electrons between the atoms, as in an electride, count as an atom's unless the density has a maximum there.", "The values leave out spin–orbit coupling."], "values": {"mean_charges_e": {"Y": 1.85, "Au": -0.61, "Al": 1.8}, "charges_of_unlike_sites_e": {"Au1": -0.56, "Au2": -0.62, "Au3": -0.64}, "mean_basin_volumes_Å3": {"Y": 13.5, "Au": 20.9, "Al": 7.5}}, "structure": {"cell": {"a": 9.325, "b": 4.356, "c": 7.875, "beta": 113.73}, "sites": [["Y", "2a", 0, 0, 0], ["Au", "4i", 0.2216, 0, 0.3808], ["Au", "4i", 0.2535, 0, 0.8579], ["Au", "4i", 0.4812, 0, 0.2723], ["Al", "2c", 0, 0, 0.5]], "relaxed_in": "r²SCAN", "starting_structure": "a calculated one from the Alexandria database"}, "ground_state": {"method": "r²SCAN", "program": "our DFT code", "energy_above_hull_meV_per_atom": 58, "magnetic_order": "none"}, "run_times": {"this_property": ["Our DFT code, r²SCAN single point with Bader charges (8 atoms, 726 k-points): 15 s on 16 vCPUs (AMD EPYC)."]}}